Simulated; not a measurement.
{"formula": "AgRhO2", "space_group": "R-3m", "property": "point defect", "of": {"defect": "Ag on Rh's site"}, "method": {"name": "HSE06 supercell at one k-point, with the atoms held where r²SCAN left them after a search in PBEsol, and corrected for its size", "program": "VASP 6.6.1, with our DFT code for the band gap and the permittivities, and pydefect 0.10.1 for the correction", "known_error": "This sort of defect wasn't checked systematically, but donors' levels deeper than 0.1 eV were 0.3 eV from measured ones on average, and anion vacancies' 0.5 eV."}, "notes": ["Charges from +2 to −4 were calculated, in a supercell of 72 atoms whose images lie 9.9 Å apart. There, at one mean-value k-point, away from Γ, VASP relaxed 21 defect structures with PBEsol, and then, with r²SCAN, the best at each charge that the defect held. A relaxation stops, often at its first step in the second functional, once it is predicted to gain under 4 meV more in the first or 8 meV in the second, and that gain is counted. One that runs out of steps may have up to 50 meV left. The size correction (after Kumagai and Oba) uses a static permittivity of 11.8 to 12.4 by axis.", "VASP then ran HSE06 on four of the defect's structures and on the perfect cell, with the atoms held. Those are the states that were stable in r²SCAN or might become so, with any other spin that lay lowest in PBEsol but that neither of the two could hold, and the hybrid hasn't tested any other charge. The valence-band top is the perfect cell's highest level, moved by r²SCAN's step from its k-point to the true top, and the gap of 2.1 eV is HSE06's by our DFT code.", "Each charge's spin was chosen at a k-point that splits degenerate levels, and in PBEsol unless another came close there, so a higher one may be the true one. Only the nearest neighbours are listed, so longer bonds may be left out.", "The remaining notes are on the crystal's structure and ground state.", "r²SCAN puts Cu's and Ag's filled d levels too high, so such a compound's gap is typically 0.8 to 1.5 eV too narrow, and can close."], "caution": "Some of these results are doubtful; see the notes after them.", "values": {"host_band_gap_eV": 2.11, "stable_charges": [1, -1, -2], "transition_levels": [{"charges": "+1/-1", "above_valence_band_eV": 0.31, "below_conduction_band_eV": 1.8}, {"charges": "-1/-2", "above_valence_band_eV": 2.0, "below_conduction_band_eV": 0.1}]}, "structure": {"cell": {"a": 3.075, "c": 18.684}, "sites": [["Ag", "3a", 0, 0, 0], ["Rh", "3b", 0, 0, 0.5], ["O", "6c", 0, 0, 0.1126]], "relaxed_in": "r²SCAN", "starting_structure": "a calculated one from the Materials Project"}, "ground_state": {"method": "r²SCAN", "program": "our DFT code", "energy_above_hull_meV_per_atom": 0, "magnetic_order": "none"}, "notes_on_the_results": {"notes": ["As the Fermi level rises through the gap, the defect's charge goes from +1 to −1, then −2. (+1/−1) lies 0.31 eV above the valence-band top and 1.80 eV below the conduction-band bottom. It takes more than one electron at once (negative U), and there the charge 0 lies 0.19 eV higher. (−1/−2) lies 2.00 eV above the valence-band top and 0.10 eV below the conduction-band bottom.", "Counting from the valence-band top, the study from r²SCAN's energies, in the same gap, has (+1/0) at 0.81 eV; (0/−1) at 1.08 eV; (−1/−2) at 1.91 eV.", "At a charge of −2, it has 6 O at 2.27 Å, where Rh had 6 O at 2.04 Å. At a charge of −1, with one unpaired electron and 48% of the atoms' spin on one Ag, it has 6 O at 2.17 to 2.33 Å, where Rh had 6 O at 2.04 Å. At a charge of +1, with one unpaired electron, it has 3 O at 2.14 Å, where Rh had 6 O at 2.04 Å (of which 3 O are now 2.87 to 2.94 Å away), and lies 1.1 Å off the site.", "Where Ag has a partly filled d or f shell, its levels are less sure, since its structures and spins come from semilocal functionals, and a hybrid too can misplace such a shell. That near the conduction-band bottom, and at so high a charge, (−1/−2) may not lie in the gap at all, given the error of the correction for the cell's size."]}, "run_times": {"this_property": ["Our DFT code, r²SCAN single point (4 atoms, 256 k-points): 4 s on 4 vCPUs (AMD EPYC).", "Our DFT code, HSE06 single point with band energies (4 atoms, 432 k-points, bands at 4 k-points): 52 s on 16 vCPUs (AMD EPYC).", "Our DFT code, r²SCAN single point with band energies (4 atoms, 432 k-points, bands at 4 k-points): 4 s on 4 vCPUs (AMD EPYC).", "Our DFT code, r²SCAN DFPT Γ-point phonons, permittivity and Born charges with their ground state (4 atoms, 400 k-points, further k-points of its own for the field's response): 33 s on 4 vCPUs (Intel Xeon).", "pydefect, finite-size charge corrections, 24 runs: 2 to 3 s each on 4 vCPUs, summing to 62 s.", "Its runs, timed or not, include those on the perfect crystal, and the semilocal search for the defect's structures."]}}